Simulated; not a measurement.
{"formula": "VGa3", "space_group": "I4/mmm", "property": "orbital make-up of the electronic states", "method": {"name": "r²SCAN, with Löwdin's projections of the states", "program": "our DFT code", "known_error": "In our tests on 61 crystals, our DFT code and VASP agreed within 0.05 eV on a centre and 1 point on a share nine times in ten, but another choice of orbitals often changes a share by 10 to 60% of itself, and typically moves a centre by 0.1 eV, or by 0.3 for an early metal's d and 0.7 for a metal's p."}, "notes": ["Our DFT code projects the states on free atoms' orbitals, made orthogonal by Löwdin's method, and our own script averages over energy, so counts and shares are approximate.", "A shell's centre is the mean energy of the middle 80% of its filled states, over all its element's atoms, and its marks are the means around their 10% and 90% points. Its count includes its share of the bonds, so a formally empty shell has one too.", "Energies are from the Fermi level, and states are counted down to −17 eV. A shell may have gaps between its marks, so its centre is a mean and needn't be a level. Weight in a distant band can pull a mark far out, and the centre too.", "Densities of states are of both spins, and are converged to about 5%, except beside narrow peaks and in dips. Those at the Fermi level are averaged over about 0.1 eV, so beside a steep edge they take in its tail.", "The rest of the states lies in shells that aren't named, such as most elements' outer s, or in no orbital, as between the atoms. Most metals' empty p shells aren't projected on, so their neighbours' counts and shares take in part of that weight."], "caution": "The crystal's structure or ground state is in some doubt; see the notes after the results.", "values": {"filled_shells": {"V 3d": {"electrons_per_atom": 4.1, "centre_eV": -1.73, "lower_mark_eV": -4.7, "upper_mark_eV": -0.4}, "Ga 4s": {"electrons_per_atom": 1.0, "centre_eV": -6.99, "lower_mark_eV": -11.3, "upper_mark_eV": -2.7}, "Ga 4p": {"electrons_per_atom": 2.1, "centre_eV": -4.66, "lower_mark_eV": -9.9, "upper_mark_eV": -1.5}}, "states_at_the_fermi_level_per_eV_per_atom": 0.19, "mean_states_per_eV_per_atom_in_ranges_from_the_fermi_level": {"−1.5 to 0 eV": 0.46, "−0.3 to 0 eV": 0.26, "0 to 0.3 eV": 0.12, "0 to 1.5 eV": 0.62}, "shares_at_the_fermi_level_percent": {"V 3d": 90, "Ga 4p": 7, "the rest": 2}, "states_at_the_fermi_level_per_eV_per_atom_of_its_element": {"V 3d": 0.67, "Ga 4s": 0.001, "Ga 4p": 0.018}}, "structure": {"cell": {"a": 3.699, "c": 8.411}, "sites": [["V", "2a", 0, 0, 0], ["Ga", "2b", 0, 0, 0.5], ["Ga", "4d", 0, 0.5, 0.25]], "relaxed_in": "r²SCAN", "starting_structure": "a calculated one from the Alexandria database"}, "ground_state": {"method": "r²SCAN", "program": "our DFT code", "energy_above_hull_meV_per_atom": 74, "magnetic_order": "none"}, "notes_on_the_results": {"notes": ["Within 1.5 eV of the Fermi level the density of states, per eV and atom and averaged over about 0.1 eV, is highest (1.58) at +0.90 eV. It stays above half of that from +0.68 to +1.13 eV. Within 1.5 eV of the Fermi level it is lowest (0.11) at +0.15 eV.", "The remaining notes are on the crystal's structure and ground state.", "The ground state's bands, in r²SCAN, touch or overlap only slightly, and that functional can close a real gap."]}, "run_times": {"this_property": ["Our DFT code, r²SCAN single point with density of states (4 atoms, 11×11×11 k-mesh, 19×19×19 k-mesh for the density of states): 21 s on 4 vCPUs (AMD EPYC)."]}}